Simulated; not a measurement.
{"formula": "C9H11IO3", "space_group": "P-1", "property": "orbital make-up of the electronic states", "method": {"name": "r²SCAN+rVV10, with Löwdin's projections of the states", "program": "our DFT code", "known_error": "In our tests on 61 crystals, our DFT code and VASP agreed within 0.05 eV on a centre and 1 point on a share nine times in ten, but another choice of orbitals often changes a share by 10 to 60% of itself, and typically moves a centre by 0.1 eV, or by 0.3 for an early metal's d and 0.7 for a metal's p."}, "notes": ["Our DFT code projects the states on free atoms' orbitals, made orthogonal by Löwdin's method, and our own script averages over energy, so counts and shares are approximate.", "A shell's centre is the mean energy of the middle 80% of its filled states, over all its element's atoms, and its marks are the means around their 10% and 90% points. Its count includes its share of the bonds, so a formally empty shell has one too.", "What a shell has below the lowest energy that is counted, as in the 2s bands of N, O and F, is left out, so its count can be short.", "Energies are from the valence-band top, and states are counted down to −12 eV. A shell may have gaps between its marks, so its centre is a mean and needn't be a level. Weight in a distant band can pull a mark far out, and the centre too.", "The shares of the highest filled and the lowest empty state are means over any states that are degenerate with them. Those within 0.3 eV can differ, since a flatter band nearby can outweigh that state.", "The rest of the states lies in shells that aren't named, such as most elements' outer s, or in no orbital, as between the atoms.", "These states are calculated without spin–orbit coupling, which would split I 5p.", "The remaining notes are on the crystal's structure and ground state.", "In a crystal of molecules, the gap in r²SCAN+rVV10 was typically 35 to 45% narrower than by G₀W₀ in our tests."], "structure": {"cell": {"a": 7.546, "b": 7.859, "c": 9.294, "alpha": 103.77, "beta": 110.66, "gamma": 102.84}, "sites": [["C", "2i", 0.0216, 0.309, 0.3106], ["C", "2i", 0.0211, 0.4127, 0.7606], ["C", "2i", 0.0809, 0.5137, 0.3422], ["C", "2i", 0.1574, 0.2134, 0.2605], ["C", "2i", 0.1634, 0.9948, 0.8848], ["C", "2i", 0.1837, 0.8037, 0.8339], ["C", "2i", 0.2005, 0.5264, 0.9197], ["C", "2i", 0.214, 0.7293, 0.9757], ["C", "2i", 0.3524, 0.2241, 0.3877], ["H", "2i", 0.0243, 0.7376, 0.2732], ["H", "2i", 0.0164, 0.2812, 0.4196], ["H", "2i", 0.0995, 0.7422, 0.0198], ["H", "2i", 0.194, 0.2637, 0.1706], ["H", "2i", 0.206, 0.6045, 0.4584], ["H", "2i", 0.1959, 0.4692, 0.0153], ["H", "2i", 0.3368, 0.5141, 0.9071], ["H", "2i", 0.3594, 0.8162, 0.0778], ["H", "2i", 0.4201, 0.1324, 0.3358], ["H", "2i", 0.4576, 0.3656, 0.4408], ["H", "2i", 0.4629, 0.8287, 0.8796], ["O", "2i", 0.03, 0.0178, 0.173], ["O", "2i", 0.2968, 0.1437, 0.9666], ["O", "2i", 0.3403, 0.8096, 0.7847], ["I", "2i", 0.3333, 0.1454, 0.5901]], "relaxed_in": "r²SCAN+rVV10", "starting_structure": "a measured one from the Crystallography Open Database"}, "values": {"filled_shells": {"C 2p": {"electrons_per_atom": 2.7, "centre_eV": -4.87, "lower_mark_eV": -9.2, "upper_mark_eV": -1.3}, "H 1s": {"electrons_per_atom": 0.7, "centre_eV": -5.19, "lower_mark_eV": -9.6, "upper_mark_eV": -2.0}, "O 2p": {"electrons_per_atom": 4.5, "centre_eV": -4.2, "lower_mark_eV": -8.6, "upper_mark_eV": -1.2}, "I 5p": {"electrons_per_atom": 5.0, "centre_eV": -1.01, "lower_mark_eV": -3.6, "upper_mark_eV": -0.2}}, "shares_within_0.3_eV_of_the_valence_band_top_percent": {"C 2p": 52, "I 5p": 37, "H 1s": 5, "O 2p": 5, "the rest": 1}, "shares_within_0.3_eV_of_the_conduction_band_bottom_percent": {"C 2p": 44, "I 5p": 22, "O 2p": 14, "H 1s": 4, "the rest": 17}, "shares_of_the_highest_filled_state_percent": {"I 5p": 50, "C 2p": 42, "H 1s": 5, "O 2p": 3, "the rest": 1}, "shares_of_the_lowest_empty_state_percent": {"C 2p": 46, "O 2p": 17, "I 5p": 16, "H 1s": 5, "the rest": 17}}, "ground_state": {"method": "r²SCAN+rVV10", "program": "our DFT code", "energy_above_hull_meV_per_atom": 197, "magnetic_order": "none"}, "notes_on_the_results": {"notes": ["The remaining notes are on the crystal's structure and ground state.", "Its volume ends 6% smaller than in the measured structure from which it began. The calculation leaves out thermal and zero-point expansion."]}, "run_times": {"this_property": ["Our DFT code, r²SCAN+rVV10 single point with density of states (48 atoms, 48 k-points, 504-point k-mesh for the density of states): 1.7 min on 16 vCPUs (AMD EPYC)."]}}